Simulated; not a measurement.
{"formula": "CdP4", "space_group": "P2_1/c", "property": "relaxed structure and ground state", "method": {"name": "B3LYP", "program": "dft", "in_general": "The crystal is relaxed with density functional theory in a plane-wave PAW code, using B3LYP, a hybrid functional that was fitted to molecules, with a fifth of exact exchange, with spin. DFT starts from a learned potential's guess (PET-MAD or PET-OMat) where that lies near the starting structure, and from the starting structure too where the guess goes far. A few collinear magnetic orders are tried wherever a moment survives, and the relaxation keeps the starting symmetry unless such an order lowers it. All this is at 0 K, for perfectly ordered crystals, without zero-point energy, spin–orbit coupling, a Hubbard U or long-range dispersion forces. Here r²SCAN relaxes each crystal first and searches its magnetic orders. B3LYP then relaxes it again on a coarser k-mesh, and its energy is corrected to the usual mesh by the change that r²SCAN shows between the two. In HSE06, where we tested it, that leaves an error of about 2 meV per atom in an insulator, and up to 20 in a metal. Where both functionals give a crystal no moments and a gap of over 0.15 eV, and r²SCAN shows that the coarser mesh displaces its structure, that is corrected in the same way."}, "values": {"volume_Å3_per_atom": 21.88, "density_g_per_cm3": 3.59, "formation_energy_eV_per_atom": -0.125, "band_gap_eV": 1.78, "least_direct_gap_eV": 1.95, "magnetic_order": "none"}, "structure": {"cell": {"a": 5.404, "b": 5.273, "c": 7.791, "beta": 99.8}, "sites": [["Cd", "2a", 0, 0, 0], ["P", "4e", 0.2653, 0.214, 0.7492], ["P", "4e", 0.4028, 0.5969, 0.1014]], "relaxed_in": "B3LYP", "starting_structure": "a measured one from the Crystallography Open Database", "before_relaxation": {"space_group": "P2_1/c", "cell": {"a": 5.27, "b": 5.19, "c": 7.66, "beta": 99.47}, "sites": [["Cd", "2a", 0, 0, 0], ["P", "4e", 0.259, 0.205, 0.75], ["P", "4e", 0.398, 0.603, 0.097]]}}, "measured": ["Measured at an unlisted temperature: a = 5.270 Å, b = 5.190 Å, c = 7.660 Å and β = 99.47° (Krebs et al., Zeitschrift für anorganische und allgemeine Chemie 285, 15, 1956; COD 1537549). The relaxed volume is 5.9% larger. In the measured cell, the relaxed fractional coordinates put every atom within 0.06 Å of its measured place."], "notes_on_the_results": {"notes": ["Relaxed CdP₄: space group P2_1/c, 10 atoms in the primitive cell, 21.88 Å³ per atom, 3.59 g/cm³", "Neighbours: Cd has 6 P (2 at 2.67, 2 at 2.85 and 2 at 3.05 Å) [CdP₆ octahedron, uneven bonds, angles 86 to 94°]. P1 has 2 P at 2.20 Å (107° apart) and 2 Cd at 2.67 and 2.85 Å. P2 has 3 P (2 at 2.20 and 1 at 2.28 Å) and 1 Cd at 3.05 Å.", "Formation energy: −0.125 eV per atom, from hcp Cd (space group P6_3/mmc) and black P (space group Cmce; measured enthalpies usually start from red P or else from white P, which lies higher).", "Magnetism: no moments.", "r²SCAN had relaxed the crystal to 20.69 Å³ per atom.", "Band gap (B3LYP): 1.78 eV, indirect, from Γ to a point near k = (0.13, 0, −0.25). At their nearest, the two edges' k-points lie 0.23 Å⁻¹ apart. The least direct gap is 1.95 eV, at Γ. On this structure r²SCAN's gap is 0.86 eV, and its least direct gap is 1.05 eV. Here k is in the reciprocal axes of the conventional cell."]}, "run_times": {"this_calculation": ["r²SCAN single point, 5 runs (10 atoms): from 3 s (48 k-points) to 26 s (48 k-points, spin-polarised) on 4 vCPUs, summing to 76 s.", "r²SCAN relaxation (10 atoms, 90 k-points, 5 steps): 10 s on 16 vCPUs (AMD EPYC).", "B3LYP relaxation (10 atoms, 48 k-points, 7 steps): 8.3 min on 16 vCPUs (Intel Xeon).", "r²SCAN single point with band energies (10 atoms, 96 k-points, bands at 185 k-points): 5 s on 16 vCPUs (AMD EPYC).", "r²SCAN single point with band energies, 2 runs (10 atoms, 96 k-points): 12 s (bands at 31 k-points) and 12 s (bands at 37 k-points) on 4 vCPUs (Intel Xeon).", "B3LYP single point (10 atoms, 75 k-points): 25 s on 16 vCPUs (AMD EPYC).", "B3LYP single point with band energies (10 atoms, 75 k-points, bands at 5 k-points): 67 s on 16 vCPUs (AMD EPYC).", "Together these used 2.8 vCPU-hours."]}}